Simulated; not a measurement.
{"formula": "HgBeSe2", "space_group": "I-42d", "property": "point defect", "of": {"defect": "F on Se's site"}, "method": {"name": "HSE06 supercell at one k-point, with the atoms held where r²SCAN left them after a search in PBEsol, and corrected for its size", "program": "VASP 6.6.1, with our DFT code for the band gap and the permittivities, and pydefect 0.10.1 for the correction"}, "notes": ["Charges from +1 to −3 were calculated, in a supercell of 48 atoms whose images lie 10.6 Å apart. There, at one mean-value k-point, away from Γ, VASP relaxed 19 defect structures with PBEsol, and then, with r²SCAN, the best at each charge that the defect held. A relaxation stops, often at its first step in the second functional, once it is predicted to gain under 4 meV more in the first or 8 meV in the second, and that gain is counted. One that runs out of steps may have up to 50 meV left. The size correction (after Kumagai and Oba) uses a static permittivity of 14.3 to 17.9 by axis.", "Only the nearest neighbours are listed, so longer bonds may be left out.", "The remaining notes are on the crystal's structure and ground state.", "The gap in r²SCAN is typically 20 to 30% too narrow, by our tests."], "values": {"host_band_gap_eV": 1.86, "stable_charges": [1, -1], "transition_levels": [{"charges": "+1/-1", "above_valence_band_eV": 1.35, "below_conduction_band_eV": 0.51}]}, "structure": {"cell": {"a": 5.743, "c": 10.849}, "sites": [["Hg", "4a", 0, 0, 0], ["Be", "4b", 0, 0, 0.5], ["Se", "8d", 0.3128, 0.25, 0.125]], "relaxed_in": "r²SCAN", "starting_structure": "a calculated one from the Alexandria database"}, "ground_state": {"method": "r²SCAN", "program": "our DFT code", "energy_above_hull_meV_per_atom": 30, "magnetic_order": "none"}, "notes_on_the_results": {"notes": ["VASP then ran HSE06 on four of the defect's structures and on the perfect cell, with the atoms held. Those are the states that were stable in r²SCAN or might become so, and the hybrid hasn't tested any other charge. The valence-band top is the perfect cell's highest level, moved by r²SCAN's step from its k-point to the true top, and the gap of 1.9 eV is HSE06's by our DFT code. These values leave out spin–orbit coupling, which narrows the ground state's gap by 0.08 eV.", "As the Fermi level rises through the gap, the defect's charge goes from +1 to −1. (+1/−1) lies 1.35 eV above the valence-band top and 0.51 eV below the conduction-band bottom. It takes more than one electron at once (negative U), and there the charge 0 lies 0.47 eV higher.", "Counting from the valence-band top, the study from r²SCAN's energies, in the same gap, has (+1/−1) at 1.16 eV.", "At a charge of +1, it has 2 Be at 1.62 Å, where Se had 2 Be at 2.25 Å and 2 Hg at 2.67 Å (of which 2 Hg are now 3.74 to 3.76 Å away), and lies 0.8 Å off the site. At a charge of −1, it has 2 Be at 1.61 Å, where Se had 2 Be at 2.25 Å and 2 Hg at 2.67 Å (of which 2 Hg are now 3.06 Å away), and lies 1.1 Å off the site."], "on_the_method": {"known_error": "Twenty donors' levels were 0.13 eV from measured ones on average, but the eight deeper than 0.1 eV were 0.3 off and the worst 1.2."}}, "run_times": {"this_property": ["Our DFT code, r²SCAN single point (8 atoms, 75 k-points): 6 s on 4 vCPUs (AMD EPYC).", "Our DFT code, HSE06 single point with band energies (8 atoms, 75 k-points, bands at 1 k-point): 32 s on 16 vCPUs (AMD EPYC).", "Our DFT code, r²SCAN single point with band energies (8 atoms, 5×5×5 k-mesh, bands at 4 k-points): 8 s on 4 vCPUs (AMD EPYC).", "Our DFT code, r²SCAN DFPT Γ-point phonons, permittivity and Born charges with their ground state (8 atoms, 147 k-points, further k-points of its own for the field's response): 46 s on 16 vCPUs (AMD EPYC).", "pydefect, finite-size charge corrections, 28 runs: 2 to 5 s each on 4 vCPUs, summing to 61 s.", "Its runs, timed or not, include those on the perfect crystal, and the semilocal search for the defect's structures."]}}